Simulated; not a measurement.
{"material": "LaPd₅ on GaN(000-1)", "family": "contacts to nitride semiconductors", "design": {"semiconductor": "GaN", "face": "(000-1)", "contact": "LaPd5"}, "name": "LaPd₅ on GaN(000-1)", "semiconductor": "GaN", "semiconductor_face": "(000-1)", "contact": "LaPd5", "contact_structure": "relaxed from COD 1522597", "contact_space_group": "P6/mmm", "spin": "none, so any magnetic order is left out", "terminating_element": null, "segregated_element": null, "method": "Periodic cells of alternating semiconductor and contact, each with two interfaces and its own orientation of the contact, which takes the strain. The learned potential PET-MAD chose each cell's endings and arrangement. Our DFT code then relaxed all but the semiconductor's middle in r²SCAN (PAW, 480 eV). A barrier joins r²SCAN's Fermi level to the bulk's HSE06 band edges through the electrostatic potential in that middle, with spin–orbit coupling in the valence edge. It is the named face's, and the interface energy is the mean of that face's and the opposite one's. The interface energy is against the bulk semiconductor and the strained contact, whose strain energy is the learned potential's, at the chemical potentials given, which are in the middle of any range that is left free, and against the pure element for any added atoms. That with no reservoir has each cell at the potentials that favour it least, of those that the two crystals allow. A relaxation has settled once its forces are under 0.12 eV/Å and the next step promises under 0.03 eV, or once they are under 0.35 eV/Å and two steps have gained under 0.03 eV.", "check_against_measurements": {"summary": "This method failed its comparison with measurements on such contacts. Against published electron barriers of 13 contacts on GaN and AlN, it was 1.16 eV off (root mean square), though studies of n-type and p-type layers differ by more than that among themselves. Within one study, the difference between two contacts was 1.00 eV off, which is worse than the 0.42 eV of predicting none. AlGaN₂, BN, most compounds and interface energies are unchecked. That comparison came before the search was made to favour stoichiometric faces, and a rerun of most of its cases was still worse than predicting none. The calculated gaps of GaN and AlN are 3.15 and 5.61 eV, against a measured 3.43 (Liu et al., MRS Proceedings) and 6.02 (Physical Review B 82, 075208, 2010). So these values are this method's, and aren't known to be a real contact's.", "properties": {}}, "notes": ["on this polar face the barrier is rough, as the potential's slope in the semiconductor's middle is followed in a straight line to the face", "every interface is clean and at 0 K; the search lets the outer 3 to 4 Å of each crystal mix, which for a reactive metal can take up most or all of the contact, as that may be only 11 Å thick", "the search is short and can miss the lowest arrangement, and the barriers have no image lowering or band bending", "the k-mesh is shifted to leave out the zone's centre, so states at a band's very edge aren't sampled; a negative barrier means that the Fermi level lies in the band, and its size is rough", "VASP supplied the band edges' small steps from the k-mesh to the true extrema, and the spin–orbit shift", "in choosing the cells, any more or less N than a stoichiometric face has was priced at whichever end of the semiconductor's range of chemical potentials favours it least", "the search could add or remove outer atoms, so the element that meets the contact needn't be the one that usually ends this face"], "electron_barrier_eV": 2.01, "hole_barrier_eV": 1.14, "hse06_band_gap_eV": 3.15, "interface_energy_J_per_m2": 0.88, "interface_energy_with_no_reservoir_J_per_m2": 1.62, "values_are": "means over the cells", "cells_without_a_result": 0, "barrier_standard_error_eV": 0.39, "barrier_standard_error_is": "from these cells' scatter", "chemical_potentials_against_the_elements_eV": {"Ga": -0.65, "N": -0.65, "La": -1.82, "Pd": -0.36}, "cells": [{"contact_face": "(0001)", "contact_strains_percent": [3.4, 3.4], "area_angstrom2": 26.4, "formula": "Ga27La5N27Pd18", "electron_barrier_eV": 2.4, "hole_barrier_eV": 0.75, "interface_energy_J_per_m2": 0.96, "rough_electron_barrier_at_the_opposite_face_eV": 1.02, "k_mesh": [6, 6, 1], "largest_force_eV_per_angstrom": 0.034, "relaxation_settled": true, "thickest_mixed_layer_angstrom": 0.0, "contact_atoms": 23, "contact_atoms_over_3.6_angstrom_from_the_semiconductors": 16, "structure_from_the_learned_potential": {"lattice_angstrom": [[4.783, 2.761, 0.0], [-4.783, 2.761, 0.0], [-0.273, -3.707, 39.814]], "species": ["La", "Pd", "Pd", "Pd", "La", "Ga", "Ga", "N", "N", "N", "Ga", "Ga", "Ga", "Ga", "N", "N", "N", "Ga", "Ga", "Ga", "N", "N", "N", "Ga", "Ga", "Ga", "N", "N", "N", "Ga", "Ga", "Ga", "N", "N", "N", "Ga", "Ga", "Ga", "N", "N", "N", "Ga", "Ga", "Ga", "N", "N", "N", "Ga", "Ga", "Ga", "N", "N", "N", "Ga", "Ga", "Ga", "N", "N", "N", "Pd", "Pd", "La", "Pd", "Pd", "Pd", "La", "Pd", "Pd", "Pd", "Pd", "Pd", "La", "Pd", "Pd", "Pd", "Pd", "Pd"], "cartesian_positions_angstrom": [[-0.077, 4.454, -16.914], [2.383, 4.461, -12.918], [4.751, 3.095, -13.386], [2.339, 1.704, -12.916], [-0.054, 3.128, -13.528], [0.009, 0.05, -10.827], [1.676, 2.753, -10.636], [3.228, 3.69, -10.007], [-0.004, 3.678, -10.18], [1.571, 0.922, -9.975], [-1.668, 2.745, -10.658], [0.006, 3.676, -8.134], [3.222, 3.669, -8.058], [1.595, 0.917, -8.047], [-1.579, 2.754, -7.453], [1.597, 2.772, -7.467], [0.022, -0.03, -7.445], [-1.599, 2.774, -5.486], [0.002, 0.001, -5.498], [1.58, 2.772, -5.508], [-3.192, 3.694, -4.871], [3.182, 3.683, -4.88], [-0.009, 3.688, -4.862], [-3.188, 3.682, -2.917], [3.188, 3.682, -2.917], [0.0, 3.682, -2.917], [-1.594, 2.761, -2.277], [0.0, 0.0, -2.277], [1.594, 2.761, -2.277], [-1.594, 2.761, -0.32], [0.0, 0.0, -0.32], [1.594, 2.761, -0.32], [-3.188, 3.682, 0.32], [3.188, 3.682, 0.32], [0.0, 3.682, 0.32], [-3.188, 3.682, 2.277], [3.188, 3.682, 2.277], [0.0, 3.682, 2.277], [-1.594, 2.761, 2.917], [0.0, 0.0, 2.917], [1.594, 2.761, 2.917], [-1.59, 2.766, 4.878], [0.001, -0.005, 4.877], [1.592, 2.766, 4.878], [-3.19, 3.683, 5.494], [3.19, 3.683, 5.494], [0.001, 3.681, 5.518], [-1.597, 0.926, 7.46], [-3.194, 3.686, 7.46], [-0.003, 3.685, 7.483], [1.599, 2.761, 8.082], [-1.608, 2.762, 8.083], [-4.788, 2.773, 8.085], [-1.597, 2.764, 10.058], [-0.001, 5.527, 10.062], [1.596, 2.764, 10.057], [-1.596, 0.924, 10.667], [-3.189, 3.685, 10.666], [-0.001, 3.683, 10.647], [3.125, 3.662, 12.746], [1.653, 0.935, 12.746], [-0.004, 3.672, 12.968], [-2.378, 2.297, 15.002], [0.002, 0.899, 14.954], [2.389, 2.299, 15.029], [0.036, 3.712, 16.83], [-1.53, 0.942, 17.243], [1.534, 0.89, 17.228], [2.281, 2.27, 19.456], [-0.08, 0.819, 19.56], [-2.552, 2.201, 19.438], [-0.268, 3.495, 20.45], [-2.66, -1.898, 21.887], [1.942, -1.913, 21.943], [2.085, -0.626, 24.397], [-0.378, -1.988, 23.74], [-2.855, -0.618, 24.43]]}, "structure_relaxed_in_r2scan": {"lattice_angstrom": [[4.783, 2.761, 0.0], [-4.783, 2.761, 0.0], [-0.289, -3.688, 39.921]], "species": ["La", "Pd", "Pd", "Pd", "La", "Ga", "Ga", "N", "N", "N", "Ga", "Ga", "Ga", "Ga", "N", "N", "N", "Ga", "Ga", "Ga", "N", "N", "N", "Ga", "Ga", "Ga", "N", "N", "N", "Ga", "Ga", "Ga", "N", "N", "N", "Ga", "Ga", "Ga", "N", "N", "N", "Ga", "Ga", "Ga", "N", "N", "N", "Ga", "Ga", "Ga", "N", "N", "N", "Ga", "Ga", "Ga", "N", "N", "N", "Pd", "Pd", "La", "Pd", "Pd", "Pd", "La", "Pd", "Pd", "Pd", "Pd", "Pd", "La", "Pd", "Pd", "Pd", "Pd", "Pd"], "cartesian_positions_angstrom": [[-0.016, 4.607, -17.006], [2.419, 4.509, -12.968], [4.767, 3.125, -13.309], [2.33, 1.749, -12.967], [-0.022, 3.176, -13.658], [-0.003, 0.032, -10.78], [1.678, 2.732, -10.704], [3.215, 3.671, -9.991], [-0.004, 3.658, -10.201], [1.562, 0.911, -9.992], [-1.687, 2.73, -10.704], [-0.002, 3.673, -8.149], [3.196, 3.673, -8.061], [1.583, 0.912, -8.061], [-1.583, 2.764, -7.467], [1.579, 2.765, -7.467], [-0.002, -0.031, -7.456], [-1.588, 2.762, -5.505], [-0.0, -0.015, -5.499], [1.587, 2.762, -5.505], [-3.189, 3.678, -4.881], [3.188, 3.678, -4.881], [-0.0, 3.676, -4.866], [-3.188, 3.682, -2.917], [3.188, 3.682, -2.917], [0.0, 3.682, -2.917], [-1.594, 2.761, -2.277], [0.0, 0.0, -2.277], [1.594, 2.761, -2.277], [-1.594, 2.761, -0.32], [0.0, 0.0, -0.32], [1.594, 2.761, -0.32], [-3.188, 3.682, 0.32], [3.188, 3.682, 0.32], [0.0, 3.682, 0.32], [-3.188, 3.682, 2.277], [3.188, 3.682, 2.277], [0.0, 3.682, 2.277], [-1.594, 2.761, 2.917], [0.0, 0.0, 2.917], [1.594, 2.761, 2.917], [-1.595, 2.761, 4.876], [-0.001, -0.001, 4.876], [1.593, 2.761, 4.876], [-3.19, 3.681, 5.5], [3.187, 3.681, 5.5], [-0.001, 3.681, 5.504], [-1.596, 0.918, 7.46], [-3.191, 3.68, 7.46], [-0.002, 3.68, 7.467], [1.593, 2.758, 8.086], [-1.598, 2.758, 8.087], [-4.785, 2.76, 8.088], [-1.611, 2.749, 10.054], [-0.003, 5.534, 10.056], [1.604, 2.75, 10.054], [-1.597, 0.917, 10.665], [-3.191, 3.677, 10.665], [-0.003, 3.677, 10.668], [3.153, 3.621, 12.763], [1.608, 0.941, 12.762], [-0.008, 3.662, 12.94], [-2.375, 2.291, 14.99], [-0.014, 0.863, 14.961], [2.354, 2.29, 15.031], [0.026, 3.651, 16.693], [-1.535, 0.926, 17.265], [1.495, 0.838, 17.253], [2.252, 2.265, 19.451], [-0.103, 0.878, 19.611], [-2.542, 2.212, 19.476], [-0.233, 3.655, 20.377], [-2.596, -1.961, 21.932], [1.954, -1.968, 21.995], [2.169, -0.59, 24.47], [-0.35, -1.844, 23.691], [-2.844, -0.593, 24.476]]}}, {"contact_face": "(10-10)", "contact_strains_percent": [7.0, 3.4], "area_angstrom2": 52.8, "formula": "Ga54La9N54Pd32", "electron_barrier_eV": 1.61, "hole_barrier_eV": 1.54, "interface_energy_J_per_m2": 0.8, "rough_electron_barrier_at_the_opposite_face_eV": 1.18, "k_mesh": [6, 4, 1], "largest_force_eV_per_angstrom": 0.101, "relaxation_settled": true, "thickest_mixed_layer_angstrom": 0.0, "contact_atoms": 41, "contact_atoms_over_3.6_angstrom_from_the_semiconductors": 31, "structure_from_the_learned_potential": {"lattice_angstrom": [[4.783, 2.761, 0.0], [-4.783, 8.284, 0.0], [0.638, 4.233, 39.147]], "species": ["Pd", "Pd", "Pd", "Pd", "Pd", "Pd", "Pd", "Pd", "La", "La", "Pd", "Pd", "Pd", "Ga", "N", "N", "Ga", "Ga", "Ga", "N", "N", "Ga", "N", "Ga", "N", "Ga", "Ga", "Ga", "Ga", "N", "N", "N", "N", "Ga", "N", "Ga", "N", "Ga", "Ga", "Ga", "Ga", "Ga", "Ga", "N", "N", "N", "N", "N", "N", "Ga", "Ga", "Ga", "Ga", "Ga", "Ga", "N", "N", "N", "N", "N", "N", "Ga", "Ga", "Ga", "Ga", "Ga", "Ga", "N", "N", "N", "N", "N", "N", "Ga", "Ga", "Ga", "Ga", "Ga", "Ga", "N", "N", "N", "N", "N", "N", "Ga", "Ga", "Ga", "Ga", "Ga", "Ga", "N", "N", "N", "N", "N", "N", "Ga", "Ga", "Ga", "Ga", "Ga", "Ga", "N", "N", "N", "N", "N", "N", "Ga", "Ga", "Ga", "Ga", "Ga", "Ga", "N", "N", "N", "N", "N", "N", "La", "Pd", "La", "La", "Pd", "Pd", "Pd", "Pd", "Pd", "Pd", "Pd", "Pd", "La", "La", "Pd", "Pd", "Pd", "Pd", "Pd", "Pd", "Pd", "Pd", "Pd", "Pd", "La", "La", "Pd", "Pd"], "cartesian_positions_angstrom": [[1.4, 5.218, -16.165], [-0.888, 9.464, -16.104], [1.535, 2.344, -15.192], [-2.745, 5.427, -15.367], [-0.916, 1.253, -15.257], [-0.528, 6.958, -15.071], [-0.447, 4.04, -14.36], [-2.227, 8.676, -13.39], [1.74, 5.911, -13.455], [0.338, 9.775, -13.637], [2.65, 3.136, -12.872], [-1.578, 5.985, -12.83], [0.133, 1.856, -12.718], [-3.087, 5.544, -10.79], [1.618, 6.39, -10.269], [0.014, 9.224, -10.276], [-1.478, 2.643, -10.689], [-1.649, 8.273, -10.87], [1.589, 2.74, -10.668], [1.604, 0.908, -10.011], [-0.0, 3.698, -10.023], [-0.111, 5.513, -10.704], [3.156, 3.654, -9.905], [-0.043, 11.166, -10.688], [-1.595, 6.503, -9.974], [1.603, 0.911, -8.072], [0.004, 3.68, -8.062], [3.18, 3.666, -7.993], [-1.593, 6.462, -8.053], [0.014, 11.014, -7.462], [0.015, 5.53, -7.476], [1.575, 2.744, -7.424], [-1.572, 8.302, -7.464], [-0.001, 9.202, -8.182], [-3.203, 5.507, -7.522], [1.602, 6.429, -8.158], [-1.605, 2.773, -7.46], [1.588, 8.278, -5.532], [-1.583, 8.291, -5.504], [3.184, 5.531, -5.495], [0.007, 5.528, -5.508], [0.01, -0.015, -5.501], [1.588, 2.755, -5.478], [0.009, 9.196, -4.872], [-3.185, 9.196, -4.87], [1.592, 6.447, -4.876], [-1.599, 6.439, -4.894], [3.194, 3.68, -4.881], [-0.004, 3.688, -4.872], [0.0, 9.204, -2.917], [-3.188, 9.204, -2.917], [1.594, 6.443, -2.917], [-1.594, 6.443, -2.917], [3.188, 3.682, -2.917], [0.0, 3.682, -2.917], [1.594, 8.284, -2.277], [-1.594, 8.284, -2.277], [3.188, 5.522, -2.277], [0.0, 5.522, -2.277], [0.0, 0.0, -2.277], [1.594, 2.761, -2.277], [1.594, 8.284, -0.32], [-1.594, 8.284, -0.32], [3.188, 5.522, -0.32], [0.0, 5.522, -0.32], [0.0, 0.0, -0.32], [1.594, 2.761, -0.32], [0.0, 9.204, 0.32], [-3.188, 9.204, 0.32], [1.594, 6.443, 0.32], [-1.594, 6.443, 0.32], [3.188, 3.682, 0.32], [0.0, 3.682, 0.32], [0.0, 9.204, 2.277], [-3.188, 9.204, 2.277], [1.594, 6.443, 2.277], [-1.594, 6.443, 2.277], [3.188, 3.682, 2.277], [0.0, 3.682, 2.277], [1.594, 8.284, 2.917], [-1.594, 8.284, 2.917], [3.188, 5.522, 2.917], [0.0, 5.522, 2.917], [0.0, 0.0, 2.917], [1.594, 2.761, 2.917], [1.595, 8.289, 4.868], [-1.595, 8.287, 4.871], [3.19, 5.524, 4.868], [0.004, 5.526, 4.866], [-0.002, 0.0, 4.868], [1.596, 2.764, 4.871], [0.0, 9.205, 5.511], [-3.193, 9.204, 5.504], [1.597, 6.448, 5.508], [-1.591, 6.443, 5.505], [3.189, 3.685, 5.511], [-0.001, 3.686, 5.505], [1.608, 6.454, 7.458], [0.003, 3.694, 7.454], [-1.586, 6.444, 7.454], [1.572, 0.911, 7.459], [3.193, 3.677, 7.468], [-0.005, 9.216, 7.468], [1.584, 2.759, 8.073], [-1.604, 8.281, 8.073], [0.017, 5.536, 8.097], [-3.184, 5.532, 8.098], [-1.585, 2.767, 8.098], [4.771, 2.759, 8.122], [1.559, 2.744, 10.009], [-1.631, 8.268, 10.009], [0.083, 5.575, 10.041], [-3.203, 5.576, 10.038], [-1.558, 2.73, 10.038], [4.736, 2.74, 10.123], [1.569, 0.91, 10.662], [3.139, 3.675, 10.703], [-0.037, 9.172, 10.702], [-1.552, 6.453, 10.761], [0.028, 3.72, 10.762], [1.651, 6.48, 10.779], [-1.553, 4.632, 12.441], [1.3, 0.757, 12.766], [2.195, 3.595, 12.938], [-0.576, 8.402, 12.938], [-2.728, 6.759, 14.444], [-0.295, 2.549, 14.449], [4.455, 2.578, 14.803], [2.19, 6.79, 15.064], [-0.203, 5.409, 14.856], [2.048, 1.185, 15.274], [2.162, 4.027, 15.819], [-0.213, 8.151, 15.816], [-2.571, 6.713, 17.314], [-0.266, 2.703, 17.322], [0.844, 6.012, 17.241], [3.571, 2.071, 17.259], [-0.226, 8.17, 18.755], [2.165, 4.009, 18.777], [2.203, 6.787, 19.363], [4.477, 2.607, 19.658], [-0.19, 5.422, 19.569], [2.105, 1.217, 19.304], [-2.655, 6.773, 20.167], [-0.208, 2.637, 20.2], [-0.223, 7.972, 21.672], [2.124, 4.103, 21.682], [-1.522, 4.644, 21.684], [1.157, 0.691, 21.691]]}, "structure_relaxed_in_r2scan": {"lattice_angstrom": [[4.783, 2.761, 0.0], [-4.783, 8.284, 0.0], [0.63, 4.163, 39.084]], "species": ["Pd", "Pd", "Pd", "Pd", "Pd", "Pd", "Pd", "Pd", "La", "La", "Pd", "Pd", "Pd", "Ga", "N", "N", "Ga", "Ga", "Ga", "N", "N", "Ga", "N", "Ga", "N", "Ga", "Ga", "Ga", "Ga", "N", "N", "N", "N", "Ga", "N", "Ga", "N", "Ga", "Ga", "Ga", "Ga", "Ga", "Ga", "N", "N", "N", "N", "N", "N", "Ga", "Ga", "Ga", "Ga", "Ga", "Ga", "N", "N", "N", "N", "N", "N", "Ga", "Ga", "Ga", "Ga", "Ga", "Ga", "N", "N", "N", "N", "N", "N", "Ga", "Ga", "Ga", "Ga", "Ga", "Ga", "N", "N", "N", "N", "N", "N", "Ga", "Ga", "Ga", "Ga", "Ga", "Ga", "N", "N", "N", "N", "N", "N", "Ga", "Ga", "Ga", "Ga", "Ga", "Ga", "N", "N", "N", "N", "N", "N", "Ga", "Ga", "Ga", "Ga", "Ga", "Ga", "N", "N", "N", "N", "N", "N", "La", "Pd", "La", "La", "Pd", "Pd", "Pd", "Pd", "Pd", "Pd", "Pd", "Pd", "La", "La", "Pd", "Pd", "Pd", "Pd", "Pd", "Pd", "Pd", "Pd", "Pd", "Pd", "La", "La", "Pd", "Pd"], "cartesian_positions_angstrom": [[1.425, 5.299, -16.175], [-0.927, 9.488, -16.091], [1.603, 2.458, -15.137], [-2.7, 5.408, -15.335], [-0.866, 1.364, -15.249], [-0.526, 7.0, -15.122], [-0.404, 4.104, -14.334], [-2.131, 8.74, -13.456], [1.757, 5.959, -13.457], [0.386, 9.911, -13.655], [2.686, 3.228, -12.852], [-1.568, 6.062, -12.852], [0.189, 1.904, -12.714], [-3.082, 5.54, -10.805], [1.604, 6.378, -10.263], [0.011, 9.218, -10.265], [-1.484, 2.604, -10.728], [-1.652, 8.269, -10.901], [1.6, 2.74, -10.684], [1.606, 0.902, -10.016], [-0.013, 3.676, -10.024], [-0.137, 5.486, -10.712], [3.153, 3.639, -9.877], [-0.053, 11.171, -10.706], [-1.597, 6.507, -9.966], [1.598, 0.906, -8.085], [-0.006, 3.67, -8.075], [3.174, 3.658, -7.988], [-1.596, 6.462, -8.062], [0.012, 11.007, -7.452], [0.012, 5.523, -7.476], [1.564, 2.737, -7.412], [-1.572, 8.303, -7.458], [-0.004, 9.2, -8.206], [-3.208, 5.499, -7.524], [1.595, 6.418, -8.187], [-1.616, 2.77, -7.452], [1.582, 8.272, -5.542], [-1.585, 8.288, -5.509], [3.176, 5.529, -5.5], [0.004, 5.523, -5.516], [0.007, -0.022, -5.503], [1.58, 2.749, -5.479], [0.007, 9.192, -4.865], [-3.187, 9.191, -4.862], [1.587, 6.446, -4.869], [-1.603, 6.436, -4.891], [3.191, 3.677, -4.874], [-0.009, 3.685, -4.865], [0.0, 9.204, -2.917], [-3.188, 9.204, -2.917], [1.594, 6.443, -2.917], [-1.594, 6.443, -2.917], [3.188, 3.682, -2.917], [0.0, 3.682, -2.917], [1.594, 8.284, -2.277], [-1.594, 8.284, -2.277], [3.188, 5.522, -2.277], [0.0, 5.522, -2.277], [0.0, 0.0, -2.277], [1.594, 2.761, -2.277], [1.594, 8.284, -0.32], [-1.594, 8.284, -0.32], [3.188, 5.522, -0.32], [0.0, 5.522, -0.32], [0.0, 0.0, -0.32], [1.594, 2.761, -0.32], [0.0, 9.204, 0.32], [-3.188, 9.204, 0.32], [1.594, 6.443, 0.32], [-1.594, 6.443, 0.32], [3.188, 3.682, 0.32], [0.0, 3.682, 0.32], [0.0, 9.204, 2.277], [-3.188, 9.204, 2.277], [1.594, 6.443, 2.277], [-1.594, 6.443, 2.277], [3.188, 3.682, 2.277], [0.0, 3.682, 2.277], [1.594, 8.284, 2.917], [-1.594, 8.284, 2.917], [3.188, 5.522, 2.917], [0.0, 5.522, 2.917], [0.0, 0.0, 2.917], [1.594, 2.761, 2.917], [1.592, 8.287, 4.873], [-1.597, 8.287, 4.877], [3.188, 5.523, 4.873], [0.001, 5.526, 4.87], [-0.004, 0.001, 4.873], [1.593, 2.762, 4.877], [-0.001, 9.206, 5.511], [-3.194, 9.204, 5.508], [1.596, 6.447, 5.507], [-1.593, 6.442, 5.504], [3.187, 3.684, 5.511], [-0.003, 3.688, 5.504], [1.604, 6.454, 7.462], [0.0, 3.694, 7.459], [-1.588, 6.446, 7.458], [1.569, 0.912, 7.47], [3.19, 3.676, 7.474], [-0.009, 9.217, 7.474], [1.58, 2.763, 8.076], [-1.605, 8.28, 8.074], [0.013, 5.536, 8.098], [-3.186, 5.533, 8.096], [-1.589, 2.767, 8.097], [4.767, 2.758, 8.129], [1.549, 2.743, 10.023], [-1.64, 8.266, 10.021], [0.077, 5.575, 10.052], [-3.206, 5.574, 10.044], [-1.565, 2.732, 10.046], [4.735, 2.742, 10.145], [1.57, 0.915, 10.652], [3.129, 3.675, 10.716], [-0.042, 9.168, 10.714], [-1.557, 6.449, 10.76], [0.016, 3.724, 10.763], [1.648, 6.482, 10.774], [-1.563, 4.635, 12.46], [1.373, 0.805, 12.774], [2.229, 3.615, 12.966], [-0.554, 8.434, 12.965], [-2.697, 6.817, 14.43], [-0.238, 2.563, 14.429], [4.478, 2.599, 14.769], [2.24, 6.824, 15.073], [-0.142, 5.45, 14.754], [2.076, 1.211, 15.365], [2.197, 4.046, 15.858], [-0.19, 8.163, 15.853], [-2.56, 6.667, 17.312], [-0.274, 2.709, 17.321], [0.814, 5.996, 17.185], [3.718, 2.143, 17.267], [-0.267, 8.156, 18.688], [2.141, 3.988, 18.693], [2.174, 6.773, 19.333], [4.344, 2.522, 19.801], [-0.205, 5.398, 19.524], [1.962, 1.147, 19.05], [-2.671, 6.778, 20.144], [-0.254, 2.6, 20.194], [-0.169, 7.916, 21.601], [2.081, 4.11, 21.581], [-1.528, 4.627, 21.645], [1.264, 0.749, 21.598]]}}], "notes_on_the_results": {"notes": ["the search could add or remove atoms at the chemical potentials given, as if from a reservoir, and the interface energy includes what that gained; had the two crystals been their only source, with pure elements left over, the same cells would give 1.62 J/m², or less if those elements reacted in turn"]}, "run_times": ["structure search with the learned potential PET-MAD, 2 runs (77 to 149 atoms): 381 to 746 s each on 16 vCPUs (AMD EPYC).", "r²SCAN relaxation in our DFT code, 2 runs (77 to 149 atoms): 225 to 393 s each on 16 vCPUs (Intel Xeon).", "r²SCAN single point in our DFT code (77 atoms): 648 s on 16 vCPUs (Intel Xeon).", "r²SCAN single point in our DFT code (149 atoms): 363 s on 16 vCPUs (Intel Xeon)."]}